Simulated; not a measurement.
{"formula": "ZrCu4", "space_group": "I4/m", "property": "Bader charges", "method": {"name": "r²SCAN, with Bader's analysis of the density", "program": "our DFT code", "known_error": "In our tests on over 100 crystals, our DFT code's and VASP's mean charges of an element differed by 0.01 e in the median, and by about 0.3 e at most, in perchlorates, where our DFT code's match a calculation with all the electrons."}, "notes": ["A Bader charge is not an oxidation state: in a salt it's usually smaller, and in an alloy it also counts how the atoms share the space.", "Our own script averages the atoms' charges, and gives any maximum of the density on a bond between two like atoms of a non-metal or metalloid to those atoms.", "Electrons between the atoms, as in an electride, count as an atom's unless the density has a maximum there."], "caution": "The crystal's structure or ground state is in some doubt; see the notes after the results.", "values": {"mean_charges_e": {"Zr": 1.55, "Cu": -0.39}, "mean_basin_volumes_Å3": {"Zr": 13.3, "Cu": 13.7}}, "structure": {"cell": {"a": 5.791, "c": 4.053}, "sites": [["Zr", "2a", 0, 0, 0], ["Cu", "8h", 0.1955, 0.4253, 0]], "relaxed_in": "r²SCAN", "starting_structure": "a calculated one from the Alexandria database"}, "ground_state": {"method": "r²SCAN", "program": "our DFT code", "energy_above_hull_meV_per_atom": 72, "magnetic_order": "none"}, "notes_on_the_results": {"notes": ["The remaining notes are on the crystal's structure and ground state.", "Another structure of this formula, one built by analogy with a form of TiCu₄, in space group Pnma, lies 12 meV per atom below the crystal."]}, "run_times": {"this_property": ["Our DFT code, r²SCAN single point with Bader charges (5 atoms, 1,296 k-points): 16 s on 4 vCPUs (Intel Xeon)."]}}